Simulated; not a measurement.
{"formula": "WRu2Ir", "space_group": "Amm2", "property": "Mössbauer parameters", "of": {"nucleus": "193Ir"}, "method": {"name": "r²SCAN", "program": "dft", "known_error": "These runs use's own PAW data, which differ from the ground state's."}, "notes": ["Spin–orbit coupling is left out, which can move the gradients at and beside W and Ir. In our tests it moved some heavy elements' by next to nothing, and Bi's in Bi₂Se₃ by over half."], "values": {"sites": {"Ir": {"isomer_shift_mm_per_s": 1.04, "quadrupole_splitting_mm_per_s": -1.53, "Vzz_1e21_V_per_m2": -9.87, "asymmetry": 0.18, "Vzz_axis": "along a"}}}, "structure": {"cell": {"a": 4.359, "b": 5.466, "c": 9.502}, "sites": [["W", "2a", 0, 0, 0], ["W", "2b", 0.5, 0, 0.3357], ["Ru", "2a", 0, 0, 0.5025], ["Ru", "2b", 0.5, 0, 0.8352], ["Ru", "4d", 0, 0.249, 0.7525], ["Ir", "4e", 0.5, 0.2488, 0.5851]], "relaxed_in": "r²SCAN", "starting_structure": "a calculated one from the Open Quantum Materials Database"}, "ground_state": {"method": "r²SCAN", "program": "dft", "energy_above_hull_meV_per_atom": 15, "magnetic_order": "none"}, "notes_on_the_results": {"notes": ["The parameters are for atoms at rest. Velocities are for the γ ray of 73 keV. The splitting has the sign of eQVzz, for the ground level's tabulated quadrupole moment Q of +751 mb (Stone, IAEA, INDC(NDS)-0833, 2021).", "By Löwdin's projections in the DFT code, Ir's d orbitals hold 7.83 electrons, and dxy + dx²−y² − (dxz + dyz)/2 − dz² is −0.02, with z along the axis of Vzz. These counts move charge from anions to cations, so they compare only between sites with like neighbours, and to about 0.03 electron. A positive imbalance makes Vzz more positive, but uneven p orbitals, which aren't counted, often outweigh it.", "The isomer shift is against Ir metal, from the density at the nucleus by a straight line that is fitted to the measured shifts of 7 sites. So few sites make the known error itself unsure, and five of them are complex ions, which we calculated in salts of our own choice.", "The remaining notes are on the crystal's structure and ground state.", "The crystal lies 15 meV per atom above another structure of this formula, one built by analogy with a form of WOs₂Ir, in space group Cmcm."]}, "run_times": {"this_property": ["r²SCAN single point with electric field gradients (8 atoms, 3,510 k-points): 4.4 min on 4 vCPUs (Intel Xeon).", "r²SCAN single point with electric field gradients on a coarser k-mesh as a check (8 atoms, 1,728 k-points): 1.7 min on 4 vCPUs (Intel Xeon).", "r²SCAN single point (8 atoms, 864 k-points): 86 s on 4 vCPUs (Intel Xeon).", "Together these used 30 vCPU-minutes."]}}